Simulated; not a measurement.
{"formula": "LiInBr4", "space_group": "P-42c", "property": "effective masses", "method": {"name": "r²SCAN+rVV10 without spin–orbit coupling or phonons, as the bare bands' conductivity masses, averaged over each edge's carriers at 300 K", "program": "The DFT code and BoltzTraP2 26.3.1", "known_error": "We have no test on bands as narrow as its holes', whose masses depend strongly on the functional, and whose real carriers often hop as small polarons, while in our tests the electrons' masses of 12 semiconductors were 8% off HSE06's."}, "notes": ["A carrier's mass is the harmonic mean over directions.", "The distance to the next band is the least at one k-point, among the states within 0.1 eV of the edge.", "Spin–orbit coupling on its heavy atoms can change the masses markedly.", "The remaining notes are on the crystal's structure and ground state.", "The gap of a halide in r²SCAN+rVV10 is typically 25 to 35% too narrow, by our tests."], "structure": {"cell": {"a": 5.735, "c": 11.373}, "sites": [["Li", "2e", 0, 0, 0], ["In", "2b", 0.5, 0, 0.25], ["Br", "8n", 0.2622, 0.252, 0.6224]], "relaxed_in": "r²SCAN+rVV10", "starting_structure": "a calculated one, made by putting other elements into a structure from the Materials Project or the Crystallography Open Database and relaxing it with the learned potential PET-OMat"}, "values": {"electron_mass_mₑ": 0.52, "electron_masses_by_direction_mₑ": {"in the ab plane": 0.48, "along c": 0.63}, "electron_density_of_states_mass_mₑ": 0.5, "effective_density_of_conduction_states_at_300_K_per_cm3": 8.9e+18, "conduction_bottom_at": "Γ", "distance_to_the_next_conduction_band_eV": 0.41, "hole_mass_mₑ": 3.1, "hole_masses_by_direction_mₑ": {"in the ab plane": 3.1, "along c": 3.1}, "hole_density_of_states_mass_mₑ": 5.8, "effective_density_of_valence_states_at_300_K_per_cm3": 3.5e+20, "valence_top_at": "Γ", "distance_to_the_next_valence_band_eV": 0.0}, "ground_state": {"method": "r²SCAN+rVV10", "program": "dft", "energy_above_hull_meV_per_atom": 45, "magnetic_order": "none"}, "run_times": {"this_property": ["r²SCAN+rVV10 single point with band energies, 2 runs (12 atoms, 32 k-points): 24 s (bands at 26 k-points) and 33 s (bands at 24 k-points) on 4 vCPUs (Intel Xeon).", "r²SCAN+rVV10 single point with band energies, 4 runs (12 atoms, 32 k-points): from 9 s (bands at 133 k-points) to 33 s (bands at 320 k-points) on 16 vCPUs, summing to 62 s.", "BoltzTraP2, band interpolation and Boltzmann transport (12 atoms, 10 bands, 398 irreducible k-points): 12 s on 4 vCPUs (AMD EPYC).", "Together these used 21 vCPU-minutes."]}}